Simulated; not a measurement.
{"formula": "K2Na2NpO4", "space_group": "C2/m", "property": "effective masses", "method": {"name": "r²SCAN without spin–orbit coupling or phonons, as the bare bands' conductivity masses, averaged over each edge's carriers at 300 K", "program": "The DFT code and BoltzTraP2 26.3.1"}, "notes": ["A carrier's mass is the harmonic mean over directions.", "The distance to the next band is the least at one k-point, among the states within 0.1 eV of the edge.", "The masses are averaged over magnetic domains.", "The moments are held in their order, which a real crystal may have lost at 300 K. Another order, even of nearly the same energy, can halve or double a heavy mass.", "Values are capped at 50 mₑ. A heavier mass is only rough, and the interpolation's noise can make it far too light.", "In reality an actinide's 5f bands are much changed by spin–orbit coupling and by correlation, which are left out, so the figures for any edge that is made of them are only a rough guide.", "The remaining notes are on the crystal's structure and ground state.", "A partly filled 5f shell has several states in r²SCAN, and a calculation can end in one that is up to 0.1 eV per atom above the lowest, with another gap and another ranking of the magnetic orders.", "The ground state's moments on neptunium are the spins alone, without the orbital moments that spin–orbit coupling brings. The real moments on neptunium, and their order, may be quite different, or they may vanish.", "r²SCAN puts the filled 5f levels of neptunium too high and the empty ones too low, so the real gap may be much wider than r²SCAN's, as it was by 1.5 to 2 eV in our tests of three dioxides.", "The ground state's two gaps alone don't show whether spin–orbit coupling has inverted the bands.", "With spin–orbit coupling a gap in r²SCAN is usually too narrow, unless the bands are inverted, so it needn't be nearer the real one than the gap without.", "r²SCAN can choose the wrong magnetic order, or give one to a crystal that really has none."], "caution": "Some of these results are doubtful; see the notes after them.", "values": {"electron_mass_mₑ": 0.84, "electron_masses_by_direction_mₑ": {"along b": 0.77, "at 5° from a": 0.82, "at 5° from the normal to the ab plane": 0.95}, "electron_density_of_states_mass_mₑ": 0.81, "effective_density_of_conduction_states_at_300_K_per_cm3": 1.8e+19, "distance_to_the_next_conduction_band_of_its_spin_eV": 1.15, "hole_mass_mₑ": "over 50", "hole_masses_by_direction_mₑ": {"along b": 26, "along a": "over 50", "normal to the ab plane": "over 50"}, "hole_density_of_states_mass_mₑ": 24, "effective_density_of_valence_states_at_300_K_per_cm3": 3e+21, "distance_to_the_next_valence_band_of_its_spin_eV": 0.07}, "structure": {"cell": {"a": 12.563, "b": 3.629, "c": 8.761, "beta": 127.15}, "sites": [["K", "4i", 0.1819, 0, 0.7927], ["Na", "4i", 0.3539, 0, 0.6133], ["Np", "2a", 0, 0, 0], ["O", "4i", 0.1969, 0, 0.2824], ["O", "4i", 0.4374, 0, 0.0998]], "relaxed_in": "r²SCAN", "starting_structure": "a calculated one from the Alexandria database"}, "ground_state": {"method": "r²SCAN", "program": "dft", "energy_above_hull_meV_per_atom": 41, "magnetic_order": "antiferromagnetic"}, "notes_on_the_results": {"notes": ["Spin–orbit coupling, which is left out, takes much of r²SCAN's gap, so the real masses may be far from these, and even several times lighter.", "Holes: 26.0 mₑ along b, 360 along a and 940 normal to the ab plane, with a harmonic mean of 71. Their density-of-states mass, with all bands and valleys, is 24.0 mₑ. At the edge's own wavevector, the next band of its spin lies 0.10 eV lower. Among the states within 0.1 eV of the edge, that vertical distance falls to about 0.07 eV.", "The gap of these bands, 0.40 eV, is well under HSE06's, 1.90, so their edges may be other states than the real ones, or have other shapes.", "The magnetic cell is twice as large as the crystal's primitive cell. That folds the bands, so the next band can be the same one, brought from another wavevector.", "The remaining notes are on the crystal's structure and ground state.", "Against the structure on which the magnetic orders were first compared, the lowest one's relaxation strains the crystal by up to 1.6% and shifts atoms by up to 0.13 Å."], "on_the_method": {"known_error": "We have no test on magnets or on bands as narrow as its holes', whose masses depend strongly on the functional, and whose real carriers often hop as small polarons."}}, "run_times": {"this_property": ["r²SCAN single point with band energies, 5 runs (18 atoms, 140 k-points, spin-polarised): from 4.0 min (bands at 189 k-points) to 5.9 min (bands at 320 k-points) on 16 vCPUs (Intel Xeon), summing to 26 min.", "BoltzTraP2, band interpolation and Boltzmann transport (18 atoms, 8 bands, 452 irreducible k-points): 9 s on 4 vCPUs (Intel Xeon).", "Together these used 6.8 vCPU-hours."]}}